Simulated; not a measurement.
{"formula": "Ti2CTe", "space_group": "P6_3/mmc", "property": "plasma frequency and Fermi velocity", "method": {"name": "r²SCAN", "program": "The DFT code and BoltzTraP2 26.3.1", "known_error": "In our tests on 28 metals, its plasma frequencies missed the measured ones by 13% in the median and were mostly too high, most of all in the magnets Fe and FeSn, at 1.7 and 2.6 times the measured."}, "notes": ["BoltzTraP2 interpolated the bands from 375 irreducible k-points. The sums over the Fermi surface are at 300 K, without spin–orbit coupling. The plasma frequency is Drude's, unscreened. All electrons are taken to have one mean free path λ, which isn't calculated. Correlations that make electrons heavier are left out."], "structure": {"cell": {"a": 3.354, "c": 12.402}, "sites": [["Ti", "4f", "1/3", "2/3", 0.5842], ["C", "2a", 0, 0, 0], ["Te", "2c", "1/3", "2/3", 0.25]], "relaxed_in": "r²SCAN", "starting_structure": "a calculated one from the Alexandria database"}, "values": {"plasma_frequency_eV": 2.92, "rms_fermi_velocity_1e5_m_per_s": 3.84, "resistivity_times_mean_free_path_1e-16_ohm_m2": 25.1, "lowest_plasma_frequency_eV": 2.82, "highest_plasma_frequency_eV": 3.1, "resistivity_times_mean_free_path_along_best_axis_1e-16_ohm_m2": 23.3, "resistivity_times_mean_free_path_along_worst_axis_1e-16_ohm_m2": 26.1}, "ground_state": {"method": "r²SCAN", "program": "dft", "energy_above_hull_meV_per_atom": 88, "magnetic_order": "none"}, "notes_on_the_results": {"notes": ["The plasma frequency is 2.82 eV in the ab plane and 3.10 along c, with a root mean square of 2.92. On their own k-mesh, these sums have 0.33 states per eV and atom at the Fermi level.", "The resistivity times λ is 26.1 × 10⁻¹⁶ Ω m² in the ab plane and 23.3 along c, with a harmonic mean of 25.1."]}, "run_times": {"this_property": ["r²SCAN single point with band energies, 2 runs (8 atoms, 576 k-points): 12 s (bands at 72 k-points) and 15 s (bands at 176 k-points) on 4 vCPUs (Intel Xeon).", "r²SCAN single point with band energies, 3 runs (8 atoms, 576 k-points): from 13 s (bands at 375 k-points) to 19 s (bands at 320 k-points) on 16 vCPUs (Intel Xeon), summing to 46 s.", "BoltzTraP2, band interpolation and Boltzmann transport, 3 runs (8 atoms, 8 bands): from 4 s (72 irreducible k-points) to 5 s (176 irreducible k-points) on 4 vCPUs (AMD EPYC), summing to 13 s.", "Together these used 15 vCPU-minutes."]}}